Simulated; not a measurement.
{"formula": "NaBa4Ga2B8O18Br3", "space_group": "P4_2nm", "property": "refractive index and optical absorption", "method": {"name": "r²SCAN by independent particles, moved to HSE06's gap, without excitons, local fields, phonons or spin–orbit coupling", "program": "dft", "known_error": "In our tests on 54 crystals with direct gaps over 1.2 eV, it missed the refractive index measured below the gap by 3% on average, while Abbe numbers were about a quarter too high, and absorption near the edge was often only half the measured."}, "notes": ["The remaining notes are on the crystal's structure and ground state.", "The gap in r²SCAN is typically 20 to 30% too narrow, by our tests."], "structure": {"cell": {"a": 12.259, "c": 6.899}, "sites": [["Na", "2a", 0, 0, 0.0077], ["Ba", "8d", 0.02, 0.2738, 0.3461], ["Ga", "4c", 0.2059, 0.2059, 0.8419], ["B", "4c", 0.2706, 0.2706, 0.2166], ["B", "4c", 0.3207, 0.3207, 0.5428], ["B", "8d", 0.0325, 0.7688, 0.806], ["O", "4c", 0.1997, 0.1997, 0.1075], ["O", "4c", 0.2517, 0.2517, 0.4241], ["O", "4c", 0.3053, 0.3053, 0.7472], ["O", "8d", 0.0592, 0.803, 0.9912], ["O", "8d", 0.0716, 0.2407, 0.7422], ["O", "8d", 0.1132, 0.7467, 0.6729], ["Br", "2a", 0, 0, 0.4257], ["Br", "4b", 0, 0.5, 0.077]], "relaxed_in": "r²SCAN", "starting_structure": "a calculated one from the Materials Project"}, "values": {"refractive_index_at_long_wavelengths": 1.72, "electronic_permittivity": 2.96, "refractive_index_at_589_nm": 1.74, "refractive_index_at_589_nm_by_polarisation": {"across c": 1.74, "along c": 1.75}, "birefringence_at_long_wavelengths": 0.015, "birefringence_at_589_nm": 0.016, "abbe_number": 52, "onset_of_direct_absorption_at_1_per_μm_eV": 6.1, "onset_above_band_gap_eV": 1.27, "onset_of_direct_absorption_at_10_per_μm_eV": 6.9, "direct_absorption_at_589_nm_per_μm": 0, "efficiency_of_an_ideal_solar_cell_0.5_μm_thick_by_direct_absorption_percent": 0.0}, "ground_state": {"method": "r²SCAN", "program": "dft", "energy_above_hull_meV_per_atom": 0, "magnetic_order": "none"}, "notes_on_the_results": {"notes": ["Every transition is moved up by 0.70 eV, which makes the least direct gap 4.83 eV, as in HSE06. That is also its band gap.", "The transition across r²SCAN's least direct gap, at Γ, is weak: its Kane energy 2|p|²/m is 0.31 eV, as a mean over polarisations (0.00 across c and 0.93 along c). That is summed over the 2 transitions within about 0.03 eV of the lowest. The first transition at that point whose mean Kane energy is 1 eV or more lies 1.59 eV higher.", "Direct absorption that is under 1 per μm, but can still matter in a thick piece, begins at the least direct gap of 4.83 eV.", "Some polarisation reaches 1 per μm at 5.83 eV, and at 6.35 eV all of them do, a spread of 0.52 eV. By axis, it is first reached at 6.35 eV across c and 5.83 eV along c. In between, the strongest absorption falls back to 1.6 per μm, at 6.32 eV.", "Up to 12 eV, the mean ε₂, smoothed by 0.1 eV, has a peak of 3.7 at 8.6 eV.", "The onsets share the error of HSE06's gap. In our tests on crystals other than halides to which it gave 4 to 6 eV, HSE06 missed 14 measured band gaps by 0.4 eV on average, nearly always too narrow, and 28 edges of absorption by as much, either way."]}, "run_times": {"this_property": ["HSE06 single point with band energies (72 atoms, 4 k-points, bands at 2 k-points): 47 s on 32 vCPUs (AMD EPYC).", "r²SCAN single point with independent-particle optics (72 atoms, 16 k-points, 486 bands, k·p interpolation between the k-points): 1.8 min on 16 vCPUs (AMD EPYC).", "r²SCAN single point with independent-particle optics (72 atoms, 16 k-points, 1 k-point for the optics, 164 empty bands): 55 s on 16 vCPUs (AMD EPYC).", "Together these used 68 vCPU-minutes."]}}